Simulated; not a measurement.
{"subject": "A step of wet etching: the Si–Cl bond of Si(OH)₃–Cl, attacked in water by OH⁻, with 3 further water molecules", "context": "The molecule can be a dissolved product of etching. The etchant is met in TMAH, KOH and ammonia baths. Clusters and etchants are crossed systematically, so this needn't be a workable etch, and one step's rate isn't a film's etch rate.", "cluster_smiles": "O[Si:1](O)(O)[Cl:2]", "etchant_smiles": "[OH-:3]", "numbered_atoms": "1 is the centre, 2 leaves it, and 3 or an atom like it attacks. Protons on N, O, S and halogens are free to move, so the names are of the starting forms.", "total_charge": -1, "method": {"search": "A learned potential (OrbMol-v2), with a correction for the solvent that we fitted to DFT, searched at random for the complexes, intermediates and saddles, with protons passing directly or by way of the other molecules. It kept only paths on which the named etchant breaks the named bond, though a water may bind the centre too, and which leave the cluster's other bonds whole. So an attack by another of the molecules, on another bond or on a capping group may be faster. Most of that search ran on a quicker network that we taught to copy the potential, which then refined the lowest. All structures are closed shells, so no path by way of radicals, or of the solid's own electrons and holes, was searched.", "structures_and_vibrations": "B3LYP-D4 in PySCF, in a C-PCM continuum of water with SMD's radii (but at least 2 Å for metals), then converged the lowest candidates, followed each saddle downhill to both its ends by relaxations in short steps, and gave the vibrations, by differences of its forces. Its basis is def2-SVP on H to F, and def2-TZVP on heavier atoms without the main groups' f functions, with diffuse functions on N, chalcogens and halogens. Every structure, vibration and energy here is from DFT or beyond. ", "energies": "Final energies are single points by PySCF, in the def2-TZVPD basis with density fitting, in SMD's continuum of water at 25 °C, with SMD18's radii for Br and I and at least 2 Å for each metal. Elements past Kr have def2's scalar-relativistic core potentials, and there is no other relativity, no spin–orbit coupling and no counterpoise correction. The second continuum is C-PCM, with 1.2 times the van der Waals radii (1.32 Å for H, and at least 2.4 Å for metals) and no surface tensions. The values in a vacuum are on the same structures. There most ions with two or more negative charges don't bind their last electrons, which only the basis holds in. CCSD(T) is a composite estimate of its basis limit in a vacuum, with ωB97M-V's solvation energy added: Hartree–Fock in quadruple zeta, MP2's correlation extrapolated from triple and quadruple zeta (both by PySCF), and Psi4's DLPNO-CCSD(T) less its local MP2 in triple zeta, with its normal cut-offs, but for a tight one on pairs and looser ones on triples. The bases are jun-cc-pV(n+d)Z for H, B to F and Al to Cl, cc-pwCVnZ for the d block, and aug-cc-pwCVnZ less its highest diffuse shell for the heavier p block, with core potentials from Cu on. The d block's outer cores and the heavier p block's d shells are correlated, and other cores are frozen. On 14 small reactions of ours, the local approximation was 0.014 eV (0.6% of their mean size) from canonical CCSD(T) on average, and at most 0.04 eV (3%), and bound every complex a little too weakly.", "charges_and_bond_orders": "Charges, Wiberg's bond orders (both in intrinsic atomic orbitals) and frontier levels are ωB97M-V's in SMD. Atoms are numbered by their lines in that point's own structure, and angles are in degrees.", "free_energies": "A free energy adds to each method's energy the zero-point and thermal terms of a rigid rotor and harmonic oscillator, with Grimme's free-rotor entropy for soft modes, at 1 mol/L. Each state is the lowest arrangement that was found for it, with no symmetry number or entropy of conformers, so values are for one bond. Changes of conformer and of hydrogen bonds, the moves of protons away from an intermediate's centre or within the reactants' and products' complexes, and a metal's uptake of water are all taken to be fast.", "barriers_and_rates": "The barrier is the largest rise in free energy along the path, from the separate reactants, their complex, or any intermediate that is reached before that rise's top. B3LYP-D4, with estimated thermal terms, judges which minima off the path are so reached. But where such a minimum seemed deep enough to raise the barrier, and its way in lay within about 30 kJ/mol of that top, ωB97M-V at 25 °C settles it for all methods. Every method's barrier is along the path that is lowest by ωB97M-V, which needn't be its own lowest. Rates are Eyring's, with no tunnelling or recrossing. The continuum is that of pure water at 25 °C at every temperature, which is a rough stand-in for a hot or concentrated bath, and its own entropy is counted in the energy. Bringing molecules together costs a gas's entropy here, so a barrier from the separate reactants probably grows too fast with temperature, by roughly 15 kJ/mol in 100 K, and these rates give no reliable activation energy."}, "known_errors": "These calculations missed their check against measurements, in every method. On 31 measured rates of molecules in water, ωB97M-V's barriers are 13 kJ/mol (17%) off on average, which is over a hundredfold in rate. It orders 49 of 53 clearly different pairs of molecules' rates rightly, but its differences are about as far off as the measured ones are large. Against 19 etch rates of Si, Ge and their compounds, each taken as one site's barrier, it's 27 kJ/mol (30%) off, and orders only 16 of 21 clear pairs rightly, so it doesn't predict selectivities. Its 22 activation energies are 30 kJ/mol (51%) too low on average. No molecule tested an oxidation, fluoride's attack on Si, or any bond of Si or Ge but Si–O, and nothing tested HfO₂, ZrO₂, a low-k film or any III–V compound but AlN. Water's own path also runs in such a bath, so a barrier above water's doesn't mean that this etchant slows the step. In our own tests, three new searches in place of the one, with an earlier and less thorough way of following them up, moved 102 barriers by 4 kJ/mol (6%) on average, 13 of them by over 10, and by at most 26. Converging and vibrating the structures again in a triple-zeta basis on every atom moved 21 smaller cases' barriers by 1.2 kJ/mol (1.4%) on average, and by at most 4. The forces leave out the grid's response. Adding it, on a finer grid, moved 34 structures' free energies by 0.3 kJ/mol on average (0.4% of a typical barrier), and by at most 3.", "separate_reactants": {"about": "The zero of every level is the cluster alone at 1 mol/L, and the etchant together with its waters at 1 mol/L, each in the continuum.", "cluster": {"centre": "Si2", "centre's_charge": 1.81, "centre's_neighbours": [{"atoms": "Si2–Cl5", "group": "Cl, which leaves", "length_ang": 2.074, "bond_order": 0.83, "charge": -0.39, "hydrogen_bonds_accepted": 0}, {"atoms": "Si2–O1", "group": "OH", "length_ang": 1.623, "bond_order": 0.76, "charge": -0.91, "hydrogen_bonds_accepted": 0, "angle_from_the_leaving_atom": 110}, {"atoms": "Si2–O3", "group": "OH", "length_ang": 1.623, "bond_order": 0.76, "charge": -0.91, "hydrogen_bonds_accepted": 0, "angle_from_the_leaving_atom": 110}, {"atoms": "Si2–O4", "group": "OH", "length_ang": 1.623, "bond_order": 0.76, "charge": -0.91, "hydrogen_bonds_accepted": 0, "angle_from_the_leaving_atom": 110}], "highest_filled_eV": -11.477, "lowest_empty_eV": 0.549}, "etchant_with_its_waters": {"molecules": "OH⁻ + 3 H₂O", "highest_filled_eV": -9.85}}, "mechanism": "direct: no adduct of the new group was found to lie on the path", "lowest_path_found": [{"point": "the reactants' complex", "molecules": "SiH₂O₃Cl⁻ + 4 H₂O", "free_energy_at_25_C_kJ_per_mol": {"ωB97M-V": -29.0, "PBE0-D3(BJ)": -31.6, "r²SCAN-D4": -33.9, "LC-ωPBE-D3(BJ)": -23.1, "CCSD(T)": -30.1, "ωB97M-V in C-PCM": -37.5}, "energy_without_thermal_terms_by_ωB97M-V_kJ_per_mol": -103.4, "centre": "Si2", "centre's_charge": 1.73, "centre's_neighbours": [{"atoms": "Si2–Cl5", "group": "Cl, which leaves", "length_ang": 2.141, "bond_order": 0.71, "charge": -0.47, "hydrogen_bonds_accepted": 0}, {"atoms": "Si2–O1", "group": "O", "length_ang": 1.579, "bond_order": 0.98, "charge": -1.08, "hydrogen_bonds_accepted": 2, "angle_from_the_leaving_atom": 108}, {"atoms": "Si2–O3", "group": "OH", "length_ang": 1.639, "bond_order": 0.74, "charge": -0.95, "hydrogen_bonds_accepted": 0, "angle_from_the_leaving_atom": 105}, {"atoms": "Si2–O4", "group": "OH", "length_ang": 1.639, "bond_order": 0.74, "charge": -0.95, "hydrogen_bonds_accepted": 0, "angle_from_the_leaving_atom": 105}]}, {"point": "saddle 1", "what": "Between the two ends of its descents, Si2–O9 forms, Si2–Cl5 breaks, H16 moves from O8 to O1 and H19 moves from O9 to O8.", "unstable_mode_per_cm": "153i", "that_mode_mostly_changes": ["Si2–O9"], "free_energy_at_25_C_kJ_per_mol": {"ωB97M-V": 7.3, "PBE0-D3(BJ)": 14.2, "r²SCAN-D4": 8.6, "LC-ωPBE-D3(BJ)": 16.3, "CCSD(T)": 10.8, "ωB97M-V in C-PCM": 2.0}, "energy_without_thermal_terms_by_ωB97M-V_kJ_per_mol": -58.0, "centre": "Si2", "centre's_charge": 1.74, "centre's_neighbours": [{"atoms": "Si2–Cl5", "group": "Cl, which leaves", "length_ang": 2.282, "bond_order": 0.58, "charge": -0.55, "hydrogen_bonds_accepted": 0}, {"atoms": "Si2–O1", "group": "O", "length_ang": 1.587, "bond_order": 0.93, "charge": -1.04, "hydrogen_bonds_accepted": 3, "angle_from_the_leaving_atom": 99}, {"atoms": "Si2–O3", "group": "OH", "length_ang": 1.659, "bond_order": 0.72, "charge": -0.92, "hydrogen_bonds_accepted": 0, "angle_from_the_leaving_atom": 94}, {"atoms": "Si2–O4", "group": "OH", "length_ang": 1.66, "bond_order": 0.71, "charge": -0.92, "hydrogen_bonds_accepted": 0, "angle_from_the_leaving_atom": 94}, {"atoms": "Si2–O9", "group": "OH₂", "length_ang": 2.183, "bond_order": 0.24, "charge": -0.72, "hydrogen_bonds_accepted": 0, "angle_from_the_leaving_atom": 171}], "other_imaginary_modes_counted_as_real_per_cm": ["12i"]}, {"point": "the products' complex", "molecules": "SiH₄O₄ + Cl⁻ + 3 H₂O", "free_energy_at_25_C_kJ_per_mol": {"ωB97M-V": -119.2, "PBE0-D3(BJ)": -116.9, "r²SCAN-D4": -119.9, "LC-ωPBE-D3(BJ)": -108.4, "CCSD(T)": -120.8, "ωB97M-V in C-PCM": -133.4}, "energy_without_thermal_terms_by_ωB97M-V_kJ_per_mol": -196.4, "centre": "Si2", "centre's_charge": 1.94, "centre's_neighbours": [{"atoms": "Si2–Cl5", "group": "Cl, which leaves", "length_ang": 4.058, "bond_order": 0, "charge": -0.76, "hydrogen_bonds_accepted": 3}, {"atoms": "Si2–O1", "group": "OH", "length_ang": 1.637, "bond_order": 0.74, "charge": -0.92, "hydrogen_bonds_accepted": 0}, {"atoms": "Si2–O3", "group": "OH", "length_ang": 1.638, "bond_order": 0.75, "charge": -0.95, "hydrogen_bonds_accepted": 0}, {"atoms": "Si2–O4", "group": "OH", "length_ang": 1.641, "bond_order": 0.74, "charge": -0.94, "hydrogen_bonds_accepted": 0}, {"atoms": "Si2–O6", "group": "OH", "length_ang": 1.632, "bond_order": 0.76, "charge": -0.95, "hydrogen_bonds_accepted": 0}]}], "barrier": {"at_25_C_kJ_per_mol": {"ωB97M-V": 36.3, "PBE0-D3(BJ)": 45.8, "r²SCAN-D4": 42.6, "LC-ωPBE-D3(BJ)": 39.3, "CCSD(T)": 40.9, "ωB97M-V in C-PCM": 39.5}, "range_over_the_methods_kJ_per_mol": 9.5, "that_range_as_percent_of_ωB97M-V's_barrier": 26, "by_ωB97M-V_it_runs": "from the reactants' complex to saddle 1", "its_parts_by_ωB97M-V_kJ_per_mol": {"energy_in_a_vacuum": 50.1, "the_continuum": -4.8, "zero_point_energy": -5.3, "thermal_enthalpy": 2.5, "minus_T_times_entropy": -6.3}, "the_same_rise_by_the_structures'_B3LYP-D4_kJ_per_mol": 55.0}, "rates": [{"celsius": 25, "barrier_by_ωB97M-V_kJ_per_mol": 36.3, "log10_of_the_rate_per_second_with_1_mol_per_L_of_etchant": {"ωB97M-V": 6.4, "PBE0-D3(BJ)": 4.8, "r²SCAN-D4": 5.3, "LC-ωPBE-D3(BJ)": 5.9, "CCSD(T)": 5.6, "ωB97M-V in C-PCM": 5.9}, "log10_of_the_dilute_rate_constant_from_the_separate_reactants_by_ωB97M-V_L_per_mol_s": "so high that the reactants' meeting would limit it"}, {"celsius": 80, "barrier_by_ωB97M-V_kJ_per_mol": 35.5, "log10_of_the_rate_per_second_with_1_mol_per_L_of_etchant": {"ωB97M-V": 7.6, "PBE0-D3(BJ)": 6.2, "r²SCAN-D4": 6.7, "LC-ωPBE-D3(BJ)": 7.2, "CCSD(T)": 6.9, "ωB97M-V in C-PCM": 7.2}}], "net_reaction": {"about": "That bond's reaction with the neutral reagent, between separate molecules in the continuum with no explicit water, each at 1 mol/L but for water, which is pure. Against eight measured equilibria, ωB97M-V's net reactions are 28 kJ/mol (109%) too favourable for the four in which HF replaces a borate's OH, and 6 (47%) off on average for the rest.", "smiles": "O + O[Si](O)(O)Cl >> Cl + O[Si](O)(O)O", "free_energy_at_25_C_kJ_per_mol": {"ωB97M-V": -9.7, "PBE0-D3(BJ)": -4.7, "r²SCAN-D4": -9.4, "LC-ωPBE-D3(BJ)": -8.0, "CCSD(T)": -10.3, "ωB97M-V in C-PCM": -15.2}, "energy_without_thermal_terms_by_ωB97M-V_kJ_per_mol": 2.0}, "other_saddles_or_held_points": {"about": "These are the structures' own B3LYP-D4 energies, with no thermal terms, above the reactants' complex. None is on the paths above.", "list": [{"between": ["the products' complex", "an adduct"], "is_a_saddle": true, "energy_kJ_per_mol": 28.4, "changing_bonds_ang": ["Si–Cl 2.71"]}, {"between": ["the reactants' complex", "an adduct"], "is_a_saddle": true, "energy_kJ_per_mol": 75.0, "changing_bonds_ang": ["Si–O 2.47"]}]}, "starts_in_the_search": 9851, "series": ["Si–Cl, with OH or Cl on the centre, in which what changes is the number of Cl groups on the centre", "Si–Cl, with OH or OSiH₃ on the centre, in which what changes is the number of OSiH₃ groups on the centre", "Si(OH)₃–Cl with each etchant"], "structures_ang": {"the separate cluster": ["O -0.016 1.149 -1.121", "Si 0.020 0.012 0.037", "O 0.759 -1.314 -0.537", "O -1.501 -0.362 0.462", "Cl 1.051 0.726 1.688", "H 0.806 1.547 -1.448", "H 0.957 -2.062 0.048", "H -2.076 0.305 0.869"], "the reactants' complex": ["O -0.224 0.332 0.288", "Si 0.492 -0.728 -0.637", "O -0.480 -1.729 -1.497", "O 1.548 -1.747 0.094", "Cl 1.644 0.335 -2.096", "O -2.517 1.346 -0.476", "O -2.685 -0.481 -2.488", "O 1.082 1.326 2.331", "O 3.026 -0.555 2.038", "H -1.643 0.972 -0.135", "H -1.278 -1.312 -1.915", "H 2.140 -1.349 0.783", "H -3.160 1.181 0.229", "H -2.516 -0.025 -3.327", "H -2.725 0.238 -1.804", "H 0.536 0.962 1.563", "H 0.547 1.171 3.124", "H 2.389 0.183 2.227", "H 3.824 -0.121 1.698"], "saddle 1": ["O -0.154 -0.327 -0.226", "Si -0.070 1.137 0.381", "O 0.737 2.327 -0.447", "O -0.294 1.395 2.006", "Cl -2.144 1.895 -0.193", "O -1.577 -0.859 -2.405", "O -1.383 -2.239 1.176", "O 2.173 -1.488 -0.508", "O 1.948 0.705 1.094", "H -2.284 -0.198 -2.423", "H 0.161 2.883 -0.990", "H -1.178 1.714 2.240", "H -1.052 -0.630 -1.585", "H -1.923 -2.708 0.523", "H -0.932 -1.516 0.655", "H 1.233 -1.128 -0.519", "H 2.530 -1.306 -1.390", "H 1.924 0.422 2.022", "H 2.284 -0.078 0.589"], "the products' complex": ["O 1.974 2.920 -0.939", "Si 1.087 1.563 -0.715", "O 1.529 0.882 0.707", "O 1.371 0.538 -1.965", "Cl -0.310 -2.074 -1.850", "O -0.453 2.101 -0.701", "O 0.594 -1.652 1.094", "O -2.230 0.096 -0.506", "O -1.777 -0.678 2.119", "H 2.939 2.849 -0.917", "H 1.252 -0.051 0.887", "H 0.873 -0.316 -1.984", "H -1.164 1.405 -0.628", "H 0.347 -1.935 0.178", "H 1.172 -2.348 1.444", "H -1.750 -0.619 -0.982", "H -2.172 -0.172 0.443", "H -2.352 -1.390 2.436", "H -0.929 -1.120 1.880"]}, "run_times": ["search by a learned potential (OrbMol-v2) plus a model of solvation, 2 runs (11 to 19 atoms): 298 to 1,231 s each on 16 vCPUs (AMD EPYC).", "convergence of saddles, with the descents to their ends, by B3LYP-D4 in C-PCM water, in PySCF, 5 runs (19 atoms): 333 to 1,098 s each on 8 vCPUs (AMD EPYC, Intel Xeon).", "relaxation of the lowest candidates by B3LYP-D4 in C-PCM water, in PySCF, 2 runs (19 atoms): 274 to 288 s each on 8 vCPUs (Intel Xeon).", "vibrations by B3LYP-D4 in C-PCM water, in PySCF, 3 runs (19 atoms): 289 to 339 s each on 16 vCPUs (AMD EPYC, Intel Xeon).", "search by a learned potential (OrbMol-v2) plus a model of solvation, 4 runs (2 to 9 atoms): 9 to 208 s each on 4 vCPUs (AMD EPYC, Intel Xeon).", "relaxation of the lowest candidates by B3LYP-D4 in C-PCM water, in PySCF, 5 runs (2 to 11 atoms): 16 to 108 s each on 4 vCPUs (AMD EPYC).", "vibrations by B3LYP-D4 in C-PCM water, in PySCF, 5 runs (2 to 11 atoms): 7 to 101 s each on 4 vCPUs (AMD EPYC).", "def2-TZVPD single points in PySCF, in four functionals in SMD water, and in ωB97M-V also in C-PCM and a vacuum, 8 runs (2 to 19 atoms): 9 to 516 s each on 4 vCPUs (AMD EPYC, Intel Xeon)."]}